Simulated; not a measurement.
{"formula": "UW3O11", "space_group": "Pmma", "property": "a calculation that gave no result", "of": {"calculation": "the phonons' Boltzmann equation", "settings": {"functional": "r2SCAN+U", "temperature": 300, "grain": 100}}, "method": {"name": "the phonons' Boltzmann equation, for the crystal as relaxed in r²SCAN+U (U = 1 eV on uranium and 3 eV on W)", "program": "dft"}, "notes": ["The remaining notes are on the crystal's structure and ground state.", "The ground state's moments on uranium are the spins alone, without the orbital moments that spin–orbit coupling brings. The real moments on uranium, and their order, may be quite different, or they may vanish.", "r²SCAN+U can choose the wrong magnetic order, or give one to a crystal that really has none."], "caution": "The crystal's structure or ground state is in some doubt; see the notes after the results.", "structure": {"cell": {"a": 7.49, "b": 3.871, "c": 14.021}, "sites": [["U", "2e", 0.25, 0, 0.4834], ["W", "2a", 0, 0, 0], ["W", "4i", 0.0002, 0, 0.734], ["O", "2b", 0, 0.5, 0], ["O", "2e", 0.25, 0, 0.3053], ["O", "2e", 0.25, 0, 0.7456], ["O", "2e", 0.25, 0, 0.9802], ["O", "2f", 0.25, 0.5, 0.4632], ["O", "4i", 0.0352, 0, 0.5904], ["O", "4i", 0.0404, 0, 0.1381], ["O", "4j", 0.001, 0.5, 0.2709]], "relaxed_in": "r²SCAN+U (U = 1 eV on uranium and 3 eV on W)", "starting_structure": "a calculated one from the Materials Project"}, "ground_state": {"method": "r²SCAN+U", "program": "dft", "energy_above_hull_meV_per_atom": 36, "magnetic_order": "ferromagnetic", "kind_of_order_is_decided_in_this_method": false}, "notes_on_the_results": {"notes": ["The conductivity isn't settled, since in 3 of the 24 pairs of displaced supercells the electrons settled with other magnetic moments than the crystal's at rest. The supercells have other k-points and another smearing than the ground state, which can change a metal's moments too.", "The remaining notes are on the crystal's structure and ground state.", "The magnetic order is undecided, since the lowest states are too close to rank with confidence.", "The ground state's Fermi level lies about 0.9 eV above a gap of about 0.6 eV, with 2 electrons between them for every 30 atoms.", "The crystal comes out as a metal with its U, which suits insulators: a U favours moments, and an order of charges or orbitals that would open a gap can be missed."]}, "run_times": {"this_calculation": ["Drawing of randomly displaced supercells: 2 s on 4 vCPUs (AMD EPYC).", "r²SCAN+U single point, 28 runs (spin-polarised): from 20 min (150 atoms, 12 k-points) to 2.0 h (150 atoms, 30 k-points) on 32 vCPUs (AMD EPYC), summing to 21 h.", "r²SCAN+U single point, 24 runs (spin-polarised): from 17 min (90 atoms, 18 k-points) to 83 min (120 atoms, 18 k-points) on 16 vCPUs (AMD EPYC), summing to 13 h.", "Together these used 873 vCPU-hours."]}}